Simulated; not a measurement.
{"property": "XPS core-level shifts at a defect", "host": "crystalline InGaZnO₄, with Ga and Zn ordered in rows", "formula": "InGaZnO4", "space_group": "P2/m", "defect": "an interstitial F", "symbol": "F_i(-1)", "charge": -1, "series": ["Core-level shifts of F in crystalline InGaZnO₄, with Ga and Zn ordered in rows", "Core-level shifts of the host's atoms around an interstitial guest in crystalline InGaZnO₄, with Ga and Zn ordered in rows"], "method": "Every value is calculated by DFT, and not measured, in the plane-wave PAW program VASP 6.6.1. The cell has 168 sites, on a lattice from r²SCAN in our DFT code, with one mean-value k-point, a cutoff of 410 eV, a finer grid for the density than usual and the PAW files F, Ga_d_GW, In_d, O and Zn. The start is the lowest state of this charge in an earlier search of many sites, shapes and spins, in r²SCAN and HSE06. Its relaxation is in the meta-GGA r²SCAN, as a closed shell. That state's bonds, charges and core levels are used to choose at most three atoms, within 5.5 Å of the defect. On that structure, r²SCAN, the screened hybrid HSE06 and the GGA PBEsol give each one's binding energy as the difference of two total energies (ΔSCF), without and with a whole core hole. Its electron leaves the cell, the valence electrons relax, and the atoms and the other core electrons are held. The hole has no spin, and there is no spin–orbit coupling. Such an energy holds a constant of the PAW file, so only its shift is given, from a reference in the same supercell. Our own code aligns each cell with the perfect one by its far atoms' core levels, and takes out the potential of a charged defect's images, as Kumagai and Oba's point charges (Phys. Rev. B 89, 195205) in the crystal's calculated static permittivity. Bader charges are from critic2, with the smooth valence density summed in the whole density's basins, so they can differ from all-electron ones. The warm-ups start from neutral atoms' density, which in a charged cell draws a harmless warning from VASP's mixer (BRMIX).", "definitions": "A positive shift is to a higher binding energy. It's that between two peaks of one sample, with one Fermi level, in the limit of few defects. A defect that moves the Fermi level also moves all the peaks together, which isn't counted. A charged defect's own potential is counted, with no screening by free carriers or by a nearby defect of the other sign. The initial-state part is from the Kohn–Sham core level in the ground state, and the screening part is the rest, which is negative where the electrons screen the hole better than at the reference. The final state is the one that an SCF with a closed shell reached, and there are no satellites, widths or intensities. Few atoms lie beside a dilute defect, so a shift doesn't show that its peak could be seen. A small v is a vacancy.", "lab_check": "This method missed its lab check, whose mark was a mean miss of 25%. On 36 shifts of a host's atom with one or two known bonds changed, r²SCAN's mean miss was 0.63 eV, or 56% of the measured shifts' mean size (59% in HSE06 and 52% in PBEsol). Of the 34 that were measured at 0.3 eV or more, it gave 33 the right sign and 1 almost no shift, but it gave the smaller shift of Si–H in silicon the wrong sign. All are lines of O, C, Si, Ge or As, so no metal's line was checked, and none was measured at a lone defect in a bulk crystal. They are of the same bond at a surface, at an interface or in a film, where its strain, screening and charge differ. Our shift was too large in 13 of the 14 where our defect was charged (mostly O–H), and too small in 15 of the 22 where it was neutral. On 6 shifts between two forms of a guest, mostly in heavily doped or implanted samples, r²SCAN's mean miss was 2.55 eV (89%), with every sign right. Most of that miss is from two shifts in SiO₂ between forms of opposite charge, which it made about 2.5 times too large.", "known_error": "In our tests in r²SCAN, a cell about twice as large moved 35 shifts at 16 charged defects by a mean 0.02 eV (1.5% of their mean size) and at most 0.08, and 12 shifts at 6 neutral ones by a mean 0.04 eV (6%) and at most 0.15, at a deep defect in silicon. A cutoff of 600 eV with harder PAW files for the light elements moved 20 shifts by a mean 0.01 eV (0.7%). Like atoms' core levels in the perfect cells differ by up to 0.04 eV, and mostly by under 0.01, so a shift of under 0.1 eV means little. Searching 61 defects again, with three times the random moves, found a lower state at 7 of their 183 stable charges (4%).", "lines": [{"line": "F 1s", "atom": "F1", "which": "the defect's own F", "neighbours_in_r²SCAN": "1 Ga at 1.96 Å, 2 Zn at 2.02 Å and 6 O at 2.35 to 2.43 Å", "Bader_charge_in_r²SCAN_e": -0.8, "against": "the line of F_O(+1) in the same crystal", "shift_eV": {"r²SCAN": -2.33, "HSE06": -2.4, "PBEsol": -2.09}, "agreement_between_methods": "The three methods agree on the sign. They span 0.31 eV, or 14% of their mean size.", "parts_in_r²SCAN_eV": {"initial_state": -2.64, "screening": 0.31}, "alignment_and_images_included_in_r²SCAN_eV": -0.51, "reference_sites_in_r²SCAN": [{"neighbours": "1 Zn at 2.15 Å, 3 In at 2.29 to 2.31 Å and 1 O at 2.78 Å", "Bader_charge_e": -0.81}]}, {"line": "Zn 2p", "atom": "Zn4", "which": "the Zn whose bonds the defect changes most, or one of several such, which is on or near a site of its own, 2.0 Å from the nearest part of the defect", "neighbours_in_r²SCAN": "5 O at 1.99 to 2.30 Å and 1 F at 2.02 Å", "Bader_charge_in_r²SCAN_e": 1.38, "against": "the line of Zn in the perfect crystal", "shift_eV": {"r²SCAN": -0.45, "HSE06": -0.48, "PBEsol": -0.48}, "agreement_between_methods": "The three methods agree on the sign. They span 0.03 eV, or 6% of their mean size.", "parts_in_r²SCAN_eV": {"initial_state": -0.63, "screening": 0.18}, "alignment_and_images_included_in_r²SCAN_eV": -0.24, "reference_sites_in_r²SCAN": [{"neighbours": "5 O at 1.97 to 2.34 Å", "Bader_charge_e": 1.33}]}, {"line": "O 1s", "atom": "O8", "which": "the O whose bonds the defect changes most, or one of several such, which is on or near a site of its own, 2.4 Å from the nearest part of the defect", "neighbours_in_r²SCAN": "2 Ga at 1.83 to 2.02 Å and 2 Zn at 2.07 to 2.08 Å", "Bader_charge_in_r²SCAN_e": -1.31, "against": "the line of O on the same kind of site in the perfect crystal", "shift_eV": {"r²SCAN": -0.72, "HSE06": -0.72, "PBEsol": -0.69}, "shift_from_the_mean_line_of_all_its_sites_eV": {"r²SCAN": -0.64, "HSE06": -0.66, "PBEsol": -0.59}, "agreement_between_methods": "The three methods agree on the sign. They span 0.03 eV, or 4% of their mean size.", "parts_in_r²SCAN_eV": {"initial_state": -0.78, "screening": 0.06}, "alignment_and_images_included_in_r²SCAN_eV": -0.24, "reference_sites_in_r²SCAN": [{"is_this_atom's": true, "share": 0.25, "neighbours": "2 Ga at 1.88 to 2.15 Å and 2 Zn at 1.97 to 1.98 Å", "Bader_charge_e": -1.3, "shift_from_the_mean_eV": 0.07}, {"share": 0.25, "neighbours": "2 Ga at 1.89 to 1.90 Å and 2 Zn at 1.99 to 2.34 Å", "Bader_charge_e": -1.3, "shift_from_the_mean_eV": 0.27}, {"share": 0.25, "neighbours": "1 Zn at 1.98 Å and 3 In at 2.15 to 2.17 Å", "Bader_charge_e": -1.28, "shift_from_the_mean_eV": -0.24}, {"share": 0.25, "neighbours": "1 Ga at 1.94 Å and 3 In at 2.21 to 2.23 Å", "Bader_charge_e": -1.3, "shift_from_the_mean_eV": -0.1}]}], "structure_in_r²SCAN": {"shape": "One F lies between the sites, with 1 Ga at 1.96 Å, 2 Zn at 2.02 Å and 6 O at 2.35 to 2.43 Å.", "largest_force_eV_per_Å": 0.04, "triplet_above_the_closed_shell_at_this_structure_and_k_point_eV": 2.58, "nearest_and_most_shifted_atoms": {"columns": "atom, x, y and z (Å from the defect's middle), Bader charge (e), and initial-state shift (eV; F 1s, Ga 2p, In 3d, O 1s and Zn 2p) from its own site in the perfect crystal, or for one of the defect's own atoms from its reference", "rows": ["F1 0.000 0.000 0.000 -0.80 -2.64", "Ga2 -1.582 -0.912 0.700 +1.98 -0.50", "Zn3 0.002 1.904 0.666 +1.38 -0.63", "Zn4 1.651 -0.950 0.671 +1.38 -0.63", "O5 -1.858 1.006 1.030 -1.30 -0.86", "O6 -0.062 -2.112 1.031 -1.30 -0.86", "O7 -1.761 -1.017 -1.263 -1.28 -0.47", "O8 1.841 1.070 1.126 -1.31 -0.78", "O9 1.725 -1.024 -1.357 -1.26 -0.50", "O10 -0.026 2.010 -1.365 -1.26 -0.48", "In11 1.652 0.955 -2.276 +1.94 -0.17", "In12 -0.005 -1.905 -2.300 +1.94 -0.18", "In13 -1.651 0.946 -2.307 +1.94 -0.17", "O14 -0.001 -0.001 -3.440 -1.30 -0.19", "O15 -1.651 -0.950 2.876 -1.31 -0.48", "O16 1.739 -0.897 2.973 -1.31 -0.40", "O17 3.368 1.952 2.979 -1.31 -0.52", "O18 -0.025 -3.926 2.939 -1.31 -0.53", "O19 -3.403 1.945 2.951 -1.31 -0.55"]}, "references": {"F_O(+1)": "One F lies on a 4-fold site of O, with 1 Zn at 2.15 Å, 3 In at 2.29 to 2.31 Å and 1 O at 2.78 Å. The site of O that holds F is of kind 3 of 4, which has 1 Zn at 1.98 Å and 3 In at 2.15 to 2.17 Å in the perfect crystal."}, "primitive_cell_Å": ["6.6346 0.0248 0.0275", "-1.6479 2.8543 0.0000", "1.6985 0.9806 8.6074"], "supercell_matrix": [[-2, -3, 1], [0, 3, -1], [-1, -3, -1]], "nearest_image_Å": 13.2}, "run_times": ["r²SCAN relaxation in VASP, with core levels and a triplet's single point, 2 runs (168 to 169 atoms): 1,295 to 3,416 s each on 16 vCPUs (AMD EPYC).", "r²SCAN relaxation of the perfect cell in VASP, with core levels (168 atoms): 1,183 s on 16 vCPUs (AMD EPYC).", "r²SCAN single point in VASP, and its Bader charges in critic2, 3 runs (168 to 169 atoms): 612 to 777 s each on 16 vCPUs (AMD EPYC, Intel Xeon).", "r²SCAN single points without a core hole and with each, in VASP, from a semilocal warm-up, 4 runs (168 to 169 atoms): 1,094 to 3,888 s each on 16 vCPUs (AMD EPYC).", "HSE06 single point without a core hole, in VASP, from a semilocal warm-up, 3 runs (168 to 169 atoms): 2,778 to 3,777 s each on 16 vCPUs (AMD EPYC, Intel Xeon).", "HSE06 single point with a core hole, in VASP, from a semilocal warm-up, 9 runs (168 to 169 atoms): 2,520 to 3,558 s each on 16 vCPUs (AMD EPYC, Intel Xeon).", "PBEsol single points without a core hole and with each, in VASP, from a semilocal warm-up, 4 runs (168 to 169 atoms): 424 to 3,202 s each on 16 vCPUs (AMD EPYC, Intel Xeon).", "PBEsol single point without a core hole, in VASP, from a semilocal warm-up (168 atoms): 293 s on 16 vCPUs (AMD EPYC)."]}